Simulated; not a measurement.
{"formula": "SrCa3Sn2", "space_group": "Pmc2_1", "property": "elastic stiffness", "method": {"name": "r²SCAN, from the stresses under strains of about 1% with the atoms relaxed, at 0 K", "program": "dft", "known_error": "In our tests of r²SCAN on semiconductors and insulators without moments, the bulk modulus was typically 6% from the measured one (167 crystals), and the shear modulus 4%, mostly too high (57)."}, "notes": ["The constants are the independent ones, in Voigt's notation, with x along a and y in the plane of a and b.", "The first three moduli are a polycrystal's, as Hill's means of Reuss's and Voigt's bounds, and they give the sound speeds and the Debye temperature. The hydrostatic bulk modulus is a single crystal's, in the limit of zero pressure. The minimum conductivity is Cahill's estimate of what vibrations alone would carry in the same solid fully disordered, at high temperature, and isn't the crystal's.", "An elastically stable crystal can still have unstable vibrations.", "The values leave out spin–orbit coupling."], "values": {"bulk_modulus_GPa": 32.9, "shear_modulus_GPa": 20.4, "young_modulus_GPa": 50.7, "poisson_ratio": 0.24, "elastically_stable": true, "elastic_constants_GPa": {"C11": 63.9, "C12": 28.2, "C13": 20.5, "C22": 60.2, "C23": 16.3, "C33": 47.7, "C44": 19.3, "C55": 27.7, "C66": 21.4}, "density_g_per_cm3": 3.67, "hydrostatic_bulk_modulus_GPa": 32.3, "bulk_modulus_bounds_GPa": [32.3, 33.5], "shear_modulus_bounds_GPa": [20.0, 20.8], "universal_anisotropy_index": 0.23, "bulk_over_shear_modulus": 1.61, "young_moduli_along_x_y_z_GPa": [46.9, 46.5, 40.0], "linear_compressibilities_along_x_y_z_per_TPa": [6.72, 9.44, 14.9], "longitudinal_sound_speed_km_per_s": 4.05, "transverse_sound_speed_km_per_s": 2.36, "mean_sound_speed_km_per_s": 2.62, "debye_temperature_K": 241, "minimum_lattice_thermal_conductivity_W_per_m_K": 0.47}, "structure": {"cell": {"a": 5.112, "b": 9.569, "c": 8.234}, "sites": [["Sr", "2a", 0, 0.0662, 0], ["Ca", "2a", 0, 0.3252, 0.3697], ["Ca", "2b", 0.5, 0.1828, 0.6722], ["Ca", "2b", 0.5, 0.4293, 0.0441], ["Sn", "2a", 0, 0.3606, 0.7614], ["Sn", "2b", 0.5, 0.144, 0.2793]], "relaxed_in": "r²SCAN", "starting_structure": "a calculated one from the Alexandria database"}, "ground_state": {"method": "r²SCAN", "program": "dft", "energy_above_hull_meV_per_atom": 6, "magnetic_order": "none"}, "notes_on_the_results": {"notes": ["The remaining notes are on the crystal's structure and ground state.", "At its size, the gap in r²SCAN is typically 20 to 40% too narrow, by our tests, and can be under half the real one."]}, "run_times": {"this_property": ["r²SCAN relaxation in a fixed cell for the elastic constants, 7 runs (12 atoms, 144 k-points): from 25 s (3 steps) to 49 s (4 steps) on 16 vCPUs (AMD EPYC), summing to 4.7 min.", "r²SCAN single point for the elastic constants (12 atoms, 144 k-points): 53 s on 4 vCPUs (AMD EPYC).", "Together these used 79 vCPU-minutes."]}}